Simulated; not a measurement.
{"material": "amorphous SiO₂/largely crystalline HfO₂ with an oxide layer of Dy, at 3.6×10¹⁴ cations/cm²", "family": "thinner and thicker dipole layers between amorphous silica and largely crystalline hafnia", "design": {"dopant": "Dy", "codopant": null, "share": 50, "cations": 4}, "added_cations_1e14_per_cm2": {"Dy": 3.63}, "method": "Learned potentials made this structure. NEP89 quenched the two films, and PET-MAD relaxed them, and then, with every mass set to 25 u, melted the middle of the stack at 5000 K, held it at 3200 K for 4.5 ps, cooled it to 1400 K in 9 ps and then to 100 K, and relaxed it. r²SCAN in our DFT code at 500 eV (PAW, Γ point, dipole correction) then relaxed it for up to 12 steps, towards 0.12 eV/Å. Atoms tagged 0 stayed where the potentials put them, and those tagged 2 moved as one body. The undoped stacks' and crystalline oxides' values were calculated beforehand in our DFT code, with the same PAW files. A threshold shift is the vacuum step of a blank, which is the same stack with a layer of HfO₂, less this stack's. The learned potential is poor for open 4f shells, so it melted Y in place of Dy, and only the DFT relaxation tells the two apart. There Dy is trivalent, with its 4f electrons held in the core, so their levels are left out of the gap. The blank's layer has as many cations as this one. What HSE06 adds to the blank is taken from a blank with eight. No cell was tested for whether bonds still join the silica to the hafnia.", "check_against_measurements": "At this dose the method failed its check. With La, Al and Y, mean shifts from the blank were 0.165 V off, where predicting no shift gives 0.166, though the three came out in the measured order. From the stack with no layer, which wasn't the check's zero, they were 0.05 V off. The measured values were interpolated or scaled from other doses, and the other elements and quantities are unchecked at this one. Measured with Dy alone, in other stacks: about −0.25 V from a 1 nm cap, of which an unknown share reached the interface (Van Elshocht et al., Journal of Vacuum Science and Technology B 27, 209, 2009).", "limits": "There is no silicon channel, gate metal or fixed charge, and the layer was put at the interface by hand. The potentials have no explicit long-range electrostatics. PET-MAD's energies favour large dipoles more than r²SCAN's do, so it probably exaggerates differences between layers. The slab's free faces can set its gap. The melt's height is fixed by an assumed volume for each oxide, which the added thickness mostly repeats.", "note": "This is one small glass. Its step scatters from glass to glass by 0.6 to 1.2 V, depending on the layer, so only the mean of many is a prediction. A state's shares are as our DFT code divides it among the atoms, and another division would give other shares.", "caution": "Some of these results are doubtful; see the notes after them.", "zero_of_the_shifts": "The blank only adds HfO₂ to HfO₂, which should shift nothing, yet its vacuum step lies 0.21 ± 0.05 V from that of the stack with no layer, for an unknown cause. So the zero of these shifts is unsure by about that much, and those from the blank were mostly more negative than the measured ones. This layer's mean shift is negative from the blank and positive from the stack with no layer, so the calculation doesn't show which way it moves a threshold.", "threshold_shift_of_all_cells_V": {"mean": -0.096, "standard_error": 0.072, "cells": 127, "mean_from_the_stack_with_no_layer": 0.116}, "r2SCAN": {"vacuum_step_hafnia_less_silica_eV": -1.15, "slab_gap_eV": 4.45, "highest_filled_state_shares": {"O": 0.95, "Si": 0.0, "Hf": 0.05, "Dy": 0.0}, "lowest_empty_state_shares": {"O": 0.39, "Si": 0.0, "Hf": 0.61, "Dy": 0.0}, "threshold_shift_V": -0.51, "largest_force_left_eV_per_angstrom": 0.118, "dopants": {"Dy": {"effective_coordination_number": 4.84, "oxygen_bond_angstrom": 2.233, "share_of_its_oxygens_on_Si": 0.5, "share_of_its_oxygens_on_Hf": 0.72}}, "Si_O_Si_bridges": 43, "oxygens_on_one_Si": 10, "O_O_bonds": 0}, "structure_from_the_learned_potentials": {"cell_angstrom": [10.5, 10.5, 28.0], "elements": "O Si O O O O Si O O O Si O O O Si O O Si O Si O Si O O O Si O Si Si O Si Si O O O O Si O O O O O Si O O O O O Si Si Si Si O O O O O O O O Si O O Si Si Si O O Si O Si O O Hf O Hf Hf Hf Hf O Hf O Hf Hf O O Hf O Hf O Hf O Hf O O Hf O O O Hf O Hf O O O O O O O O O O Hf O O O O O O O O O O O Hf Hf Hf O Hf O O Hf O O O O Hf O Hf O Hf O O O O Dy O O Dy O O O Dy Dy", "tags": "0101000010011010010001010111010000100011110111101101010110111110100100111122112212211212121122221111122122211221212221111222122111121211122221211111111111", "positions_angstrom": [[2.121, 7.28, 5.318], [6.932, 9.125, 9.854], [10.264, 1.556, 8.053], [5.075, 2.358, 12.534], [2.691, 8.242, 7.808], [8.355, 8.876, 6.873], [4.831, 10.38, 6.202], [0.05, 10.174, 6.092], [9.581, 1.526, 11.448], [6.27, 8.581, 8.441], [0.687, 0.964, 6.83], [3.278, 8.497, 11.15], [1.319, 2.312, 10.024], [10.127, 7.461, 5.689], [2.449, 7.095, 11.094], [0.096, 8.623, 8.105], [5.405, 4.219, 6.468], [5.982, 3.586, 12.097], [1.073, 3.748, 7.658], [0.381, 2.865, 8.812], [3.674, 9.359, 5.624], [8.804, 4.016, 10.998], [3.021, 3.514, 5.795], [8.991, 9.837, 12.598], [0.8, 4.905, 5.334], [2.004, 5.697, 13.95], [7.928, 5.347, 15.093], [4.669, 1.152, 13.524], [0.868, 6.426, 5.902], [0.748, 6.274, 14.896], [1.425, 3.586, 6.083], [3.498, 0.993, 8.424], [4.831, 1.484, 5.728], [4.603, 10.494, 7.794], [8.142, 10.254, 9.964], [6.742, 6.724, 6.711], [9.913, 8.779, 6.643], [4.023, 2.496, 8.027], [3.444, 0.485, 9.986], [3.318, 5.906, 10.414], [0.418, 10.259, 10.665], [6.084, 4.648, 13.328], [6.857, 8.356, 6.955], [5.219, 4.105, 10.794], [5.67, 6.637, 11.1], [9.602, 3.605, 9.608], [9.736, 4.382, 12.218], [1.055, 6.288, 7.521], [4.861, 5.552, 10.215], [6.708, 5.924, 14.158], [1.317, 7.613, 8.411], [7.269, 6.652, 11.366], [0.813, 2.128, 5.68], [1.89, 6.545, 12.518], [2.126, 0.716, 7.572], [4.123, 10.469, 12.558], [1.567, 1.438, 12.545], [6.137, 9.443, 5.959], [7.917, 5.358, 10.654], [1.276, 7.328, 9.995], [4.096, 9.898, 11.054], [7.511, 3.06, 11.709], [1.592, 4.097, 13.952], [5.452, 5.758, 7.081], [9.326, 10.375, 11.095], [3.242, 7.932, 6.29], [4.287, 6.706, 6.475], [5.66, 9.669, 10.671], [4.372, 2.923, 6.484], [5.309, 5.519, 8.688], [0.759, 1.316, 11.199], [7.781, 7.949, 10.588], [2.668, 10.162, 17.189], [9.597, 8.326, 18.565], [2.597, 3.375, 20.661], [4.347, 4.79, 21.147], [4.191, 6.143, 16.424], [9.832, 3.275, 18.556], [4.347, 10.037, 21.16], [6.102, 5.902, 20.866], [5.858, 3.428, 18.476], [9.596, 3.372, 20.665], [0.847, 4.787, 21.147], [6.038, 8.561, 18.589], [6.622, 1.881, 17.345], [2.597, 0.65, 20.864], [0.844, 0.625, 17.373], [4.346, 8.663, 22.632], [2.672, 8.605, 18.453], [7.843, 3.414, 22.619], [1.436, 1.993, 14.493], [7.908, 4.295, 18.838], [9.598, 2.121, 22.248], [2.596, 8.623, 20.677], [4.344, 3.418, 22.617], [0.848, 10.035, 21.16], [7.668, 7.212, 18.459], [8.323, 10.4, 15.198], [1.73, 2.323, 16.546], [0.941, 6.045, 17.14], [0.866, 7.308, 18.712], [7.849, 4.787, 21.15], [0.847, 6.221, 22.677], [9.74, 4.538, 16.906], [4.348, 0.978, 22.677], [6.094, 3.377, 20.663], [6.095, 8.625, 20.677], [2.664, 4.837, 16.995], [9.404, 1.667, 17.486], [0.848, 0.977, 22.678], [0.85, 3.416, 22.617], [2.463, 7.391, 16.761], [2.598, 7.368, 22.256], [4.254, 4.51, 19.11], [7.853, 6.221, 22.68], [9.597, 0.644, 20.869], [6.099, 0.65, 20.866], [6.157, 9.68, 16.954], [0.858, 4.656, 18.921], [4.204, 2.227, 18.06], [9.775, 9.635, 17.08], [9.598, 5.9, 20.862], [9.595, 8.621, 20.675], [4.347, 6.222, 22.676], [7.967, 5.652, 17.165], [7.846, 10.035, 21.162], [6.098, 2.125, 22.247], [7.905, 9.805, 18.973], [2.57, 3.346, 18.406], [5.988, 0.882, 14.411], [9.567, 7.091, 16.823], [2.598, 2.126, 22.246], [4.385, 9.719, 19.096], [2.596, 5.902, 20.861], [9.854, 2.37, 14.382], [0.858, 9.788, 19.035], [7.89, 0.343, 17.106], [7.848, 0.976, 22.682], [9.599, 7.368, 22.256], [0.848, 8.663, 22.632], [6.099, 7.37, 22.258], [0.987, 2.068, 18.905], [7.843, 8.662, 22.633], [5.974, 4.913, 17.109], [0.781, 0.168, 15.215], [8.168, 1.229, 13.519], [4.554, 7.351, 18.069], [3.44, 5.933, 14.574], [4.582, 0.719, 16.561], [3.516, 1.473, 14.63], [5.799, 6.727, 15.197], [7.492, 6.786, 12.981], [9.933, 9.056, 14.941], [9.843, 4.504, 14.311]]}, "structure_after_r2SCAN": {"cell_angstrom": [10.5, 10.5, 28.0], "elements": "O Si O O O O Si O O O Si O O O Si O O Si O Si O Si O O O Si O Si Si O Si Si O O O O Si O O O O O Si O O O O O Si Si Si Si O O O O O O O O Si O O Si Si Si O O Si O Si O O Hf O Hf Hf Hf Hf O Hf O Hf Hf O O Hf O Hf O Hf O Hf O O Hf O O O Hf O Hf O O O O O O O O O O Hf O O O O O O O O O O O Hf Hf Hf O Hf O O Hf O O O O Hf O Hf O Hf O O O O Dy O O Dy O O O Dy Dy", "tags": "0101000010011010010001010111010000100011110111101101010110111110100100111122112212211212121122221111122122211221212221111222122111121211122221211111111111", "positions_angstrom": [[2.121, 7.28, 5.318], [7.019, 9.164, 9.785], [10.264, 1.556, 8.053], [5.331, 2.247, 12.389], [2.691, 8.242, 7.808], [8.355, 8.876, 6.873], [4.831, 10.38, 6.202], [0.05, 10.174, 6.092], [9.779, 1.457, 11.326], [6.27, 8.581, 8.441], [0.687, 0.964, 6.83], [3.397, 8.496, 11.012], [1.42, 2.339, 9.94], [10.127, 7.461, 5.689], [2.549, 7.112, 11.013], [0.096, 8.623, 8.105], [5.405, 4.219, 6.468], [6.152, 3.548, 12.005], [1.073, 3.748, 7.658], [0.381, 2.865, 8.812], [3.674, 9.359, 5.624], [8.877, 4.088, 10.912], [3.021, 3.514, 5.795], [9.231, 9.745, 12.394], [0.8, 4.905, 5.334], [2.299, 5.599, 13.77], [8.224, 5.309, 14.87], [4.926, 1.072, 13.408], [0.868, 6.426, 5.902], [1.066, 6.124, 14.753], [1.425, 3.586, 6.083], [3.498, 0.993, 8.424], [4.831, 1.484, 5.728], [4.603, 10.494, 7.794], [8.258, 10.262, 9.836], [6.742, 6.724, 6.711], [9.913, 8.779, 6.643], [4.023, 2.496, 8.027], [3.492, 0.504, 9.989], [3.37, 5.887, 10.36], [0.585, 10.22, 10.434], [6.298, 4.593, 13.241], [6.857, 8.356, 6.955], [5.298, 4.108, 10.783], [5.738, 6.663, 11.056], [9.632, 3.621, 9.547], [9.842, 4.507, 12.081], [1.055, 6.288, 7.521], [4.919, 5.551, 10.216], [6.964, 5.886, 14.004], [1.317, 7.613, 8.411], [7.349, 6.676, 11.238], [0.813, 2.128, 5.68], [2.06, 6.591, 12.46], [2.126, 0.716, 7.572], [4.275, 10.386, 12.52], [1.819, 1.286, 12.349], [6.137, 9.443, 5.959], [7.953, 5.376, 10.504], [1.309, 7.329, 9.992], [4.206, 9.898, 10.993], [7.676, 3.061, 11.575], [1.872, 4.007, 13.663], [5.452, 5.758, 7.081], [9.506, 10.327, 10.902], [3.242, 7.932, 6.29], [4.287, 6.706, 6.475], [5.78, 9.75, 10.614], [4.372, 2.923, 6.484], [5.309, 5.519, 8.688], [0.95, 1.238, 11.045], [7.872, 7.965, 10.463], [2.973, 10.029, 16.888], [9.939, 8.21, 18.278], [2.951, 3.266, 20.352], [4.702, 4.68, 20.838], [4.505, 6.005, 16.214], [10.179, 3.137, 18.267], [4.701, 9.928, 20.851], [6.456, 5.792, 20.557], [6.189, 3.298, 18.193], [9.95, 3.263, 20.356], [1.201, 4.678, 20.838], [6.382, 8.426, 18.296], [6.951, 1.724, 17.107], [2.951, 0.54, 20.555], [1.154, 0.498, 17.098], [4.7, 8.554, 22.323], [3.014, 8.491, 18.166], [8.197, 3.305, 22.31], [1.729, 1.922, 14.27], [8.251, 4.164, 18.564], [9.952, 2.012, 21.939], [2.951, 8.514, 20.368], [4.698, 3.308, 22.308], [1.202, 9.926, 20.851], [7.994, 7.09, 18.208], [8.664, 10.322, 14.922], [1.968, 2.259, 16.303], [1.272, 5.918, 16.916], [1.214, 7.207, 18.46], [8.203, 4.678, 20.841], [1.201, 6.112, 22.368], [10.057, 4.397, 16.625], [4.702, 0.869, 22.368], [6.448, 3.268, 20.354], [6.449, 8.516, 20.368], [2.979, 4.697, 16.712], [9.727, 1.521, 17.235], [1.202, 0.868, 22.369], [1.204, 3.307, 22.308], [2.809, 7.257, 16.512], [2.952, 7.259, 21.947], [4.596, 4.407, 18.793], [8.207, 6.112, 22.371], [9.951, 0.535, 20.56], [6.454, 0.541, 20.557], [6.532, 9.514, 16.651], [1.193, 4.535, 18.631], [4.532, 2.11, 17.782], [10.117, 9.492, 16.761], [9.953, 5.79, 20.553], [9.95, 8.512, 20.366], [4.701, 6.114, 22.367], [8.296, 5.529, 16.938], [8.2, 9.926, 20.853], [6.452, 2.016, 21.938], [8.26, 9.688, 18.679], [2.902, 3.212, 18.12], [6.261, 0.762, 14.248], [9.899, 6.938, 16.609], [2.952, 2.017, 21.937], [4.746, 9.65, 18.756], [2.95, 5.793, 20.552], [10.136, 2.29, 14.146], [1.182, 9.678, 18.737], [8.22, 0.21, 16.833], [8.202, 0.867, 22.373], [9.953, 7.259, 21.947], [1.202, 8.554, 22.323], [6.453, 7.261, 21.948], [1.324, 1.936, 18.65], [8.197, 8.552, 22.324], [6.316, 4.774, 16.828], [1.101, 0.084, 14.94], [8.421, 1.178, 13.319], [4.874, 7.228, 17.851], [3.762, 5.794, 14.34], [4.925, 0.537, 16.374], [3.809, 1.456, 14.519], [6.083, 6.698, 15.052], [7.662, 6.791, 12.826], [10.262, 8.996, 14.605], [10.135, 4.42, 14.161]]}, "notes_on_the_results": {"known_limit": "Where our DFT code holds a lanthanide's 4f shell in the core, it uses pslibrary's PAW files with an added f projector. That projector was set by agreement with VASP, so a repeat in VASP isn't wholly independent. "}, "run_times": ["melt and quench of 2 cells with the learned potential PET-MAD, 64 runs (154 atoms): 2,453 to 8,651 s each on 4 vCPUs (AMD EPYC, Intel Xeon).", "r²SCAN relaxation in our DFT code, 128 runs (154 atoms): 119 to 1,497 s each on 16 vCPUs (AMD EPYC, Intel Xeon).", "HSE06 single point in our DFT code, 4 runs (154 atoms): 420 to 805 s each on 16 vCPUs (AMD EPYC, Intel Xeon)."]}